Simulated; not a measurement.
{"formula": "Rb2CuHgCl6", "space_group": "I4/mmm", "property": "effective masses", "method": {"name": "r²SCAN+rVV10 without spin–orbit coupling or phonons, as the bare bands' conductivity masses, averaged over each edge's carriers at 300 K", "program": "The DFT code and BoltzTraP2 26.3.1", "known_error": "We have no test on magnets, whose masses depend strongly on the functional."}, "notes": ["A carrier's mass is the harmonic mean over directions.", "The distance to the next band is the least at one k-point, among the states within 0.1 eV of the edge.", "The masses are averaged over magnetic domains.", "The moments are held in their order, which a real crystal may have lost at 300 K. Another order, even of nearly the same energy, can halve or double a heavy mass.", "The remaining notes are on the crystal's structure and ground state.", "r²SCAN binds monovalent Cu in halides too weakly against divalent Cu and the metal, by 0.3 to 0.5 eV for each Cu atom in our tests against measurement. So it makes the real CuCl, CuBr and CuI unstable, and halides with less Cu too stable.", "Without a U, the gap in r²SCAN+rVV10 of a compound with moments on an open d shell can be several times too narrow.", "r²SCAN+rVV10 can choose the wrong magnetic order, or give one to a crystal that really has none."], "caution": "Some of these results are doubtful; see the notes after them.", "structure": {"cell": {"a": 7.202, "c": 10.282}, "sites": [["Rb", "4d", 0, 0.5, 0.25], ["Cu", "2a", 0, 0, 0], ["Hg", "2b", 0, 0, 0.5], ["Cl", "4e", 0, 0, 0.2676], ["Cl", "8h", 0.2242, 0.2242, 0]], "relaxed_in": "r²SCAN+rVV10", "starting_structure": "a calculated one, made by putting other elements into a structure from the Materials Project or the Crystallography Open Database and relaxing it with the learned potential PET-OMat"}, "values": {"electron_mass_mₑ": 2.4, "electron_masses_by_direction_mₑ": {"in the ab plane": 2.4, "along c": 2.3}, "electron_density_of_states_mass_mₑ": 3.3, "effective_density_of_conduction_states_at_300_K_per_cm3": 1.5e+20, "distance_to_the_next_conduction_band_of_its_spin_eV": 1.62, "hole_mass_mₑ": 1.4, "hole_masses_by_direction_mₑ": {"in the ab plane": 1.3, "along c": 1.7}, "hole_density_of_states_mass_mₑ": 2.1, "effective_density_of_valence_states_at_300_K_per_cm3": 7.8e+19, "distance_to_the_next_valence_band_of_its_spin_eV": 0.53}, "ground_state": {"method": "r²SCAN+rVV10", "program": "dft", "energy_above_hull_meV_per_atom": 14, "magnetic_order": "antiferromagnetic"}, "notes_on_the_results": {"notes": ["The gap of these bands, 0.74 eV, is well under HSE06's, 2.14, but HSE06 can overstate the gaps of such compounds, so either may be the nearer.", "The magnetic cell is twice as large as the crystal's primitive cell. That folds the bands, so the next band can be the same one, brought from another wavevector."]}, "run_times": {"this_property": ["r²SCAN+rVV10 single point with band energies, 6 runs (20 atoms, 108 k-points, spin-polarised): from 24 s (bands at 34 k-points) to 3.2 min (bands at 320 k-points) on 16 vCPUs, summing to 11 min.", "BoltzTraP2, band interpolation and Boltzmann transport (20 atoms, 6 bands, 508 irreducible k-points): 3 s on 4 vCPUs (Intel Xeon).", "Together these used 2.9 vCPU-hours."]}}